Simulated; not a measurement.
{"formula": "Hf2ZrNbN4", "space_group": "P2/m", "property": "relaxed structure and formation energy", "method": {"name": "r²SCAN", "program": "dft", "known_error": "On compounds other than oxides and halides in our tests, it missed measured formation enthalpies by 0.06 eV per atom and volumes by 1.6% on average. Its competing phases and elements may have used any of our builds. Put on one zero, their energies agreed within 0.13 meV per atom in nine of ten, but about one magnetic run in fifty ended in another state."}, "notes": ["A learned potential took the relaxation's first steps, and DFT finished it. No distortion of lower symmetry was looked for, except any that an order of spins or orbitals brings, so the crystal may be unstable against one.", "The values with spin–orbit coupling rest on a further run, with no atom moved. All the others leave it out.", "The hull is built from a list of measured and predicted phases of these elements, in the same method. Most of those were relaxed by a learned potential and then loosely by DFT, which in a few left the potential's cell as it was.", "In our tests the cohesive energies of 22 transition metals missed by 0.4 eV per atom on average, and a compound carries its elements' errors in proportion.", "The states at the Fermi level are averaged over about 0.1 eV.", "A label such as Hf1 counts that element's sites, in the structure's order.", "The formation energy is relative to hcp Hf, ω-Zr (lower in r²SCAN than its usual form), bcc Nb and N₂ molecules.", "Our list of phases has no other structure of this formula, so none was compared."], "values": {"formation_energy_eV_per_atom": -1.725, "energy_above_hull_meV_per_atom": 74, "cohesive_energy_eV_per_atom": 7.23, "band_gap_eV": 0.0, "states_at_fermi_level_per_eV_per_atom": 0.35, "unenhanced_sommerfeld_coefficient_mJ_per_K2_per_mol_of_atoms": 0.83, "density_g_per_cm3": 10.75, "volume_Å3_per_atom": 11.53, "magnetic_order": "none", "formation_energy_with_spin_orbit_eV_per_atom": -1.723, "band_gap_with_spin_orbit_eV": 0.0, "states_at_fermi_level_with_spin_orbit_per_eV_per_atom": 0.35, "dimensions_of_bonding": 3, "is_polar": false, "nearest_neighbours_Å": {"Hf–N": 2.21, "Zr–N": 2.29, "Nb–N": 2.3}, "neighbours": {"Hf1": "6 N (2 at 2.21 and 4 at 2.22 Å), 6 Hf (4 at 3.18 and 2 at 3.19 Å), 2 Nb at 3.20 Å and 4 Zr at 3.21 Å [HfN₆ octahedron]", "Hf2": "6 N at 2.23 Å, 6 Hf (4 at 3.18 and 2 at 3.19 Å), 2 Zr at 3.20 Å and 4 Nb at 3.21 Å [HfN₆ octahedron]", "Zr": "6 N at 2.29 Å, 4 Nb at 3.18 Å, 2 Zr at 3.19 Å and 6 Hf (2 at 3.20 and 4 at 3.21 Å) [ZrN₆ octahedron]", "Nb": "6 N (4 at 2.30 and 2 at 2.31 Å), 4 Zr at 3.18 Å, 2 Nb at 3.19 Å and 6 Hf (2 at 3.20 and 4 at 3.21 Å) [NbN₆ octahedron]", "N1": "3 Hf (1 at 2.21 and 2 at 2.23 Å), 2 Zr at 2.29 Å and 1 Nb at 2.31 Å", "N2": "3 Hf (2 at 2.22 and 1 at 2.23 Å), 1 Zr at 2.29 Å and 2 Nb at 2.30 Å"}, "lowest_mixture_of_other_formulas": [{"formula": "HfZrN2", "space_group": "P6_3/mmc", "share_of_atoms": 0.5, "formation_energy_eV_per_atom": -1.97, "structure_is_from": "Alexandria"}, {"formula": "HfN", "space_group": "P6_3/mmc", "share_of_atoms": 0.25, "formation_energy_eV_per_atom": -1.918, "structure_is_from": "OQMD"}, {"formula": "NbN", "space_group": "P-62m", "share_of_atoms": 0.25, "formation_energy_eV_per_atom": -1.338, "structure_is_by_analogy": true}], "energy_above_that_mixture_meV_per_atom": 74}, "structure": {"cell": {"a": 5.513, "b": 3.189, "c": 5.562, "beta": 109.45}, "sites": [["Hf", "1a", 0, 0, 0], ["Hf", "1e", 0.5, 0.5, 0], ["Zr", "1f", 0, 0.5, 0.5], ["Nb", "1g", 0.5, 0, 0.5], ["N", "2m", 0.2522, 0, 0.7624], ["N", "2n", 0.2453, 0.5, 0.2384]], "relaxed_in": "r²SCAN", "before_relaxation": {"source": "a calculated one from the Alexandria database", "space_group": "P2/m", "cell": {"a": 5.546, "b": 3.208, "c": 5.575, "beta": 109.51}, "sites": [["Hf", "1a", 0, 0, 0], ["Hf", "1e", 0.5, 0.5, 0], ["Zr", "1f", 0, 0.5, 0.5], ["Nb", "1g", 0.5, 0, 0.5], ["N", "2m", 0.2541, 0, 0.7635], ["N", "2n", 0.246, 0.5, 0.2373]]}}, "notes_on_the_results": {"notes": ["Through its 6 N, Hf1 shares edges with 6 Hf, 4 Zr and 2 Nb, and corners with 6 Nb. Through its 6 N, Hf2 shares edges with 6 Hf, 2 Zr and 4 Nb, and corners with 6 Zr. Through its 6 N, Zr shares edges with 6 Hf, 2 Zr and 4 Nb, and corners with 6 Hf. Through its 6 N, Nb shares edges with 6 Hf, 4 Zr and 2 Nb, and corners with 6 Hf.", "The HfN in the mixture lies 39 meV per atom below a measured form, which is in space group Fm-3m (COD 1539063).", "No lower state came from starting with parallel or opposed spins. The relaxation ended with a net 0.06 μB in its cell of 8 atoms, which counts as only a trace, so the final run had no spin."]}, "run_times": {"relaxation_and_ground_state": ["The learned potential PET-MAD, first guess at the structure, which DFT may not use (8 atoms): 19 s on 4 vCPUs (AMD EPYC).", "r²SCAN single point, 7 runs (8 atoms): from 16 s (384 k-points, light settings) to 32 s (336 k-points, spin-polarised, light settings) on 4 vCPUs (Intel Xeon), summing to 2.6 min.", "r²SCAN single point, 6 runs: from 7 s (16 atoms, 196 k-points, spin-polarised, light settings) to 23 s (16 atoms, 168 k-points, spin-polarised, light settings) on 16 vCPUs, summing to 90 s.", "r²SCAN relaxation, 2 runs (8 atoms): 7 s (1,008 k-points, 4 steps) and 31 s (384 k-points, spin-polarised, 5 steps) on 16 vCPUs.", "r²SCAN single point with band energies (8 atoms, 432 k-points, bands at 694 k-points): 10 s on 16 vCPUs (Intel Xeon).", "r²SCAN single point with density of states (8 atoms, 250 k-points, 2,000-point k-mesh for the density of states): 13 s on 16 vCPUs (Intel Xeon).", "r²SCAN+SOC single point with density of states (8 atoms, 250 k-points, 2,000-point k-mesh for the density of states): 38 s on 16 vCPUs (Intel Xeon).", "Together these used 62 vCPU-minutes."]}}